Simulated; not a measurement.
{"formula": "Pd8Ge2Sb", "space_group": "C2/m", "property": "optical response and colour of a metal", "method": {"name": "r²SCAN", "program": "dft", "known_error": "In our tests on 21 metals, its reflectance near 633 nm missed the measured one by 4 percentage points in the median, but by 19 to 28 in copper, TiN and AuAl₂, and in an earlier test by 38 in VN."}, "notes": ["The spectrum is that of independent particles, without local fields or spin–orbit coupling. The free electrons' damping isn't calculated, but taken as 0.1 eV. The transitions between bands are smeared by 0.1 eV, and their lifetimes, which would smooth peaks and dips, are left out.", "A reflectance is a flat surface's at normal incidence, and the colour is that of its mirror reflection in daylight. They and ε are means over polarisations. The film is free-standing and has that mean ε, and the sunlight is AM1.5G. The sphere is far smaller than the wavelength, and a value for a range is a mean over photon energy.", "The lowest plasmon is taken as the first energy at which ε₁ rises through zero with an ε₂ under 2, or under 5 if that zero is sharp."], "structure": {"cell": {"a": 14.725, "b": 4.035, "c": 6.221, "beta": 110.5}, "sites": [["Pd", "4i", 0.0943, 0, 0.4676], ["Pd", "4i", 0.1741, 0, 0.9516], ["Pd", "4i", 0.306, 0, 0.7025], ["Pd", "4i", 0.468, 0, 0.2435], ["Ge", "4i", 0.3127, 0, 0.314], ["Sb", "2a", 0, 0, 0]], "relaxed_in": "r²SCAN", "starting_structure": "a calculated one from the Alexandria database"}, "values": {"unscreened_plasma_energy_of_free_electrons_eV": 4.82, "least_unscreened_plasma_energy_over_polarisations_eV": 4.02, "polarisation_of_plasmon_and_onset": "in the direction in which the crystal conducts best", "lowest_plasmon_eV": null, "interband_onset_eV": null, "reflectance_percent": {"450 nm": 48, "550 nm": 55, "633 nm": 56, "650 nm": 57}, "permittivity_at_633_nm": {"ε1": -4.0, "ε2": 17}, "interband_ε2": {"0.5 eV": 61, "0.75 eV": 34, "1 eV": 27, "1.25 eV": 23, "1.5 eV": 21, "2 eV": 16, "3 eV": 10, "5 eV": 6.4}, "plasmonic_quality_−ε1/ε2_at_633_nm": 0.23, "colour_CIELAB": {"L*": 79, "a*": -1, "b*": 6, "C*": 6}, "sunlight_absorbed_by_an_opaque_piece_percent": 39, "daylight_through_a_10_nm_film_percent": 28, "width_of_hyperbolic_range_eV": 0.0, "absorption_of_a_small_sphere_in_water_um2_per_um3": {"400 to 700 nm": 20, "700 to 1350 nm": 5.9}, "mean_interband_ε2_from_800_to_2500_nm": 30}, "ground_state": {"method": "r²SCAN", "program": "dft", "energy_above_hull_meV_per_atom": 13, "magnetic_order": "none"}, "notes_on_the_results": {"notes": ["The free electrons' plasma energy is 4.82 eV (5.2 along b, 5.2 at 3° from c and 4.0 nearly perpendicular to the bc plane). The plasmon is given for light polarised in the direction in which the crystal conducts best. That polarisation's ε₁ first rises through zero at 3.17 eV, but with an ε₂ of 9.4 that is too damped to count as a plasmon. That polarisation has no plasmon up to 24 eV.", "For light polarised in the direction in which the crystal conducts best, the ε₂ of the transitions between bands is already over 1 at 0.3 eV, the lowest energy that is looked at, so no onset is given.", "At 633 nm, depending on the polarisation, the reflectance runs from 54 to 58%, a contrast of 4 points.", "The absorption of a small sphere of it in water has no strong, clear peak between 0.5 and 5 eV, but rises to 67 μm² per μm³ by 5 eV. The sphere's plasmon needs ε₁ near −3.5 and a small ε₂.", "From 5.23 eV to 6.76 eV, ε₁ is negative for one polarisation and positive for another, and that is the widest of several such stretches. But to count as hyperbolic it has to be larger in size than ε₂ in both, and no such range is 0.05 eV wide. Within that stretch it comes nearest at 5.66 eV, where ε is −0.67 + 5.3i at 33° from a and 0.67 + 5.3i at 13° from c."]}, "run_times": {"this_property": ["r²SCAN single point with independent-particle optics (11 atoms, 384 k-points, 189 bands, k·p interpolation between the k-points): 96 s on 16 vCPUs (AMD EPYC)."]}}